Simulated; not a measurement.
{"formula": "Rb3TaF7", "space_group": "Cm", "property": "band gap", "method": {"name": "HSE06, without phonons or spin–orbit coupling", "program": "dft", "known_error": "In our one test on a magnet of a 4d or 5d metal HSE06's gap was about 2 eV wider than the measured one, and in 44 magnetic insulators of 3d metals it missed by 0.7 eV on average."}, "notes": ["The least direct gap is taken within one spin.", "Spin–orbit coupling, which is left out, may change this gap.", "An atomic sphere holds only a third to three quarters of a 4d or 5d ion's spin.", "Coordinates of k are in the reciprocal axes of the conventional cell.", "The remaining notes are on the crystal's structure and ground state.", "The magnetic orders were compared without spin–orbit coupling, which is strong on Ta, and can change which is lowest.", "r²SCAN can choose the wrong magnetic order, or give one to a crystal that really has none."], "caution": "The crystal's structure or ground state is in some doubt; see the notes after the results.", "structure": {"cell": {"a": 8.743, "b": 8.682, "c": 6.802, "beta": 123.88}, "sites": [["Rb", "2a", 0, 0, 0], ["Rb", "4b", 0.0068, 0.2644, 0.5024], ["Ta", "2a", 0.458, 0, 0.9628], ["F", "2a", 0.1711, 0, 0.7462], ["F", "2a", 0.3631, 0, 0.1765], ["F", "2a", 0.6297, 0, 0.8505], ["F", "4b", 0.1433, 0.3468, 0.2077], ["F", "4b", 0.3858, 0.2108, 0.8025]], "relaxed_in": "r²SCAN", "starting_structure": "a guess, made by putting other elements into a known structure and scaling its cell"}, "values": {"band_gap_eV": 1.87, "gap_type": "between opposite spins", "valence_top_at": "zone-boundary point k = (0.5, 0.5, −0.5)", "conduction_bottom_at": "Γ", "least_direct_gap_eV": 1.97, "least_direct_gap_at": "Γ", "band_gap_with_spin_orbit_eV": null, "sizes_of_the_largest_moments_within_atomic_spheres_μB": {"Ta": 0.42}}, "ground_state": {"method": "r²SCAN", "program": "dft", "energy_above_hull_meV_per_atom": 86, "band_gap_eV": 0.74, "band_gap_with_spin_orbit_eV": 0.74, "magnetic_order": "ferromagnetic", "kind_of_order_is_decided_in_this_method": false}, "notes_on_the_results": {"notes": ["The valence top is in the majority spin, and the conduction bottom in the other.", "HSE06 with spin–orbit coupling isn't set up here for magnets. The change that the coupling makes in r²SCAN would leave a gap of 1.87 eV, but what it does to this partly filled shell there needn't hold in HSE06.", "The remaining notes are on the crystal's structure and ground state.", "The magnetic order is undecided, since the lowest states are too close to rank with confidence."]}, "run_times": {"this_property": ["HSE06 single point with band energies (11 atoms, 36 k-points, bands at 4 k-points, spin-polarised): 39 s on 16 vCPUs (Intel Xeon)."]}}